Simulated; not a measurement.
{"formula": "Ba2FeGe2O7", "space_group": "P-42_1m", "property": "Bader charges", "method": {"name": "r²SCAN+U (U = 2.5 eV on Fe), with Bader's analysis of the density", "program": "our DFT code", "known_error": "In our tests on over 100 crystals, our DFT code's and VASP's mean charges of an element differed by 0.01 e in the median, and by about 0.3 e at most, in perchlorates, where our DFT code's match a calculation with all the electrons."}, "notes": ["A Bader charge is not an oxidation state: in a salt it's usually smaller, and in an alloy it also counts how the atoms share the space.", "Our own script averages the atoms' charges, and gives any maximum of the density on a bond between two like atoms of a non-metal or metalloid to those atoms.", "The remaining notes are on the crystal's structure and ground state.", "In our tests on oxides, the gap in r²SCAN with a U missed measured ones by 0.5 eV on average, and was about as often too wide as too narrow.", "r²SCAN+U can choose the wrong magnetic order, or give one to a crystal that really has none."], "caution": "The crystal's structure or ground state is in some doubt; see the notes after the results.", "structure": {"cell": {"a": 8.516, "c": 5.493}, "sites": [["Ba", "4e", 0.1662, 0.6662, 0.4921], ["Fe", "2a", 0, 0, 0], ["Ge", "4e", 0.3615, 0.8615, 0.0351], ["O", "2c", 0, 0.5, 0.8419], ["O", "4e", 0.3642, 0.8642, 0.7209], ["O", "8f", 0.0793, 0.1879, 0.8187]], "relaxed_in": "r²SCAN+U (U = 2.5 eV on Fe)", "starting_structure": "a calculated one from the Materials Project"}, "values": {"mean_charges_e": {"Ba": 1.65, "Fe": 1.43, "Ge": 2.4, "O": -1.36}, "mean_basin_volumes_Å3": {"Ba": 25.2, "Fe": 12.9, "Ge": 8.4, "O": 16.9}}, "ground_state": {"method": "r²SCAN+U", "program": "our DFT code", "energy_above_hull_meV_per_atom": 0, "magnetic_order": "antiferromagnetic"}, "notes_on_the_results": {"notes": ["The remaining notes are on the crystal's structure and ground state.", "The lowest calculated mixture of competing phases rests on the fitted energy of Fe, with which that metal's compounds are usually off by 0.1 eV for each of its atoms, and seldom by over 0.3. Alloys and other metal-rich compounds of Fe are left out in r²SCAN+U, and one of them might lower the mixture."]}, "run_times": {"this_property": ["Our DFT code, r²SCAN+U single point with Bader charges (24 atoms, 90 k-points, spin-polarised): 40 s on 16 vCPUs (AMD EPYC)."]}}